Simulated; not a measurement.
{"formula": "LaNiCu2Al4", "space_group": "R-3m", "property": "orbital make-up of the electronic states", "method": {"name": "r²SCAN, with Löwdin's projections of the states", "program": "our DFT code", "known_error": "In our tests on 61 crystals, our DFT code and VASP agreed within 0.05 eV on a centre and 1 point on a share nine times in ten, but another choice of orbitals often changes a share by 10 to 60% of itself, and typically moves a centre by 0.1 eV, or by 0.3 for an early metal's d and 0.7 for a metal's p."}, "notes": ["Our DFT code projects the states on free atoms' orbitals, made orthogonal by Löwdin's method, and our own script averages over energy, so counts and shares are approximate.", "A shell's centre is the mean energy of the middle 80% of its filled states, over all its element's atoms, and its marks are the means around their 10% and 90% points. Its count includes its share of the bonds, so a formally empty shell has one too.", "Energies are from the Fermi level, and states are counted down to −12 eV, or −17 for La 5d and Al 3p. A shell may have gaps between its marks, so its centre is a mean and needn't be a level. Weight in a distant band can pull a mark far out, and the centre too.", "Densities of states are of both spins, and are converged to about 5%, except beside narrow peaks and in dips. Those at the Fermi level are averaged over about 0.1 eV, so beside a steep edge they take in its tail.", "The rest of the states lies in shells that aren't named, such as most elements' outer s, or in no orbital, as between the atoms. Most metals' empty p shells aren't projected on, so their neighbours' counts and shares take in part of that weight.", "The d shell of La is wide enough to take in part of the neighbours' states, so its weight in the filled states and at the Fermi level can be too high.", "The f shell of La is empty in the free atom, so its count is mixed in from other states, and its weight in the filled states and at the Fermi level depends much on the projection."], "structure": {"cell": {"a": 4.129, "c": 27.255}, "sites": [["La", "3a", 0, 0, 0], ["Ni", "3b", 0, 0, 0.5], ["Cu", "6c", 0, 0, 0.2312], ["Al", "6c", 0, 0, 0.1355], ["Al", "6c", 0, 0, 0.4112]], "relaxed_in": "r²SCAN", "starting_structure": "a calculated one from the Alexandria database"}, "values": {"filled_shells": {"La 5d": {"electrons_per_atom": 2.3, "centre_eV": -1.63, "lower_mark_eV": -5.0, "upper_mark_eV": -0.3}, "La 4f": {"electrons_per_atom": 0.1, "centre_eV": -1.23, "lower_mark_eV": -4.0, "upper_mark_eV": -0.2}, "Ni 3d": {"electrons_per_atom": 9.0, "centre_eV": -2.31, "lower_mark_eV": -4.0, "upper_mark_eV": -1.1}, "Cu 3d": {"electrons_per_atom": 9.7, "centre_eV": -3.9, "lower_mark_eV": -4.8, "upper_mark_eV": -2.8}, "Al 3p": {"electrons_per_atom": 2.4, "centre_eV": -3.6, "lower_mark_eV": -7.9, "upper_mark_eV": -0.7}}, "states_at_the_fermi_level_per_eV_per_atom": 0.36, "mean_states_per_eV_per_atom_in_ranges_from_the_fermi_level": {"−1.5 to 0 eV": 0.5, "−0.3 to 0 eV": 0.4, "0 to 0.3 eV": 0.37, "0 to 1.5 eV": 0.27}, "shares_at_the_fermi_level_percent": {"Al 3p": 42, "La 5d": 25, "Ni 3d": 13, "Cu 3d": 5, "La 4f": 3, "the rest": 12}, "states_at_the_fermi_level_per_eV_per_atom_of_its_element": {"La 5d": 0.73, "La 4f": 0.085, "Ni 3d": 0.38, "Cu 3d": 0.076, "Al 3p": 0.3}}, "ground_state": {"method": "r²SCAN", "program": "our DFT code", "energy_above_hull_meV_per_atom": 101, "magnetic_order": "none"}, "notes_on_the_results": {"notes": ["Within 1.5 eV of the Fermi level the density of states, per eV and atom and averaged over about 0.1 eV, is highest (0.62) at the lower end of that range. Within 1.5 eV of the Fermi level it is lowest (0.18) at +1.20 eV."]}, "run_times": {"this_property": ["Our DFT code, r²SCAN single point with density of states (8 atoms, 10×10×10 k-mesh, 19×19×19 k-mesh for the density of states): 23 s on 16 vCPUs (AMD EPYC)."]}}